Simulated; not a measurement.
{"material": "amorphous Sc₀.₇La₀.₃O₁.₅ on monolayer WS₂", "family": "amorphous insulators on monolayer channels", "design": {"channel": "WS2", "host": "Sc", "guest": "La", "share": 0.3, "nitrogen": 0}, "what": "one periodic stack of amorphous Sc₀.₇La₀.₃O₁.₅ and monolayer WS₂, with two interfaces", "formula": "La13Sc31W12H8O70S24", "method": "A stack is periodic, with one perfect trigonal prismatic sheet of 12 formula units between the two faces of a film of the insulator. The film was melted and quenched alone by the learned potential PET-MAD, with every mass set to 25 u, and four hydrogens on each face, which extra anions balance (two H₂O in an oxide). Restraints kept it within 21 Å, the anions apart, and each hydrogen on an anion near its face. That potential, with D3's dispersion, laid the sheet on the film and set the stack's height. Then r²SCAN+rVV10 relaxed its atoms for up to about eight steps at Γ, and r²SCAN at one other k-point lined up the sheet and the film's middle by the potentials at their atoms. The insulator's edges are medians over 6 cells of the glass alone, which PET-MAD quenched and r²SCAN relaxed. They are from PBE0 with 1/ε∞ of exact exchange, in one snapshot of PET-MAD's zero-point and 300 K vibrations. The sheet is cut from the 2H crystal, as r²SCAN+rVV10 relaxes that. Its edges are the free sheet's in HSE06, each moved as spin–orbit coupling moves r²SCAN's. The code is our DFT code, but for the crystal, the spin–orbit shifts and the glass's ε∞, which are VASP's.", "check_against_measurements": {"summary": "This method failed its check, against 20 barriers for holes by photoemission on MoS₂ and WS₂ of one or more layers. A change of insulator was 1.31 eV off (root mean square), where 0.5 was allowed and predicting no change gives 1.28. The values were 1.0 eV off, and the worst, one each of TiO₂ and ZnO, 2.5 eV. Three changes of channel on silica were 0.95 eV off, against 0.57. Six conduction edges by internal photoemission were from 0.4 eV too low to 1.4 eV too high. These figures are from before hydrogen was tethered to the anions in the melt. The channel's gap, which the barrier for electrons subtracts, is unchecked, as are the density, the permittivity and the bonds.", "properties": {}}, "caveats": ["The barriers rest on the dipoles of the film's faces, which the potential and the assumed amount of hydrogen set, and the standard errors leave that out. The potential feels no long-range field, and nothing keeps a film unpolarised. So a stack's barriers are for the film's middle, between faces whose own can differ by 2 eV. An insulator that is grown on a sheet may meet it quite differently, and its screening of the sheet's gap isn't included.", "A stack has a gap if r²SCAN gives it over 0.3 eV at its one k-point. The others are averaged in, and the mean is unsound if they are the majority.", "By our own rule, a cell is partly crystallised if its cations' strongest Bragg peak is over half a perfect crystal's. Glassy ones have 0.15 to 0.4 of it, and some lie between.", "The hybrid's gaps of these glasses can miss those of real films by about 2 eV either way. Silica's is 9.9 eV against a measured 8.9 (Afanas'ev and Stesmans, 2000).", "The quick quench leaves defects in some films, such as molecules of water, or silicon with under four anions."], "this_stack": {"electron_barrier_ev": 3.367, "hole_barrier_ev": 0.282, "r2scan_gap_at_one_k_point_ev": 1.497}, "mean_of_all_stacks": {"electron_barrier_ev": 3.158, "hole_barrier_ev": 0.491, "percent_with_a_gap": 100.0}, "partly_crystallised": false, "strongest_bragg_peak_of_the_cations": 0.259, "closest_pair_across_without_hydrogen": {"atoms": "S–O", "angstrom": 2.89}, "hydrogens_on_no_anion": 0, "oxygens_with_two_or_more_hydrogens": 0, "quench_ps": 14.1, "structure_from_learned_potential": {"lattice_angstrom": [[10.97, 0.0, 0.0], [-5.485, 9.5, 0.0], [0.0, 0.0, 23.391]], "sites_fractional": [["W", 0.1351, 0.6401, 0.0752], ["S", 0.7991, 0.3086, 0.008], ["S", 0.8033, 0.3068, 0.1413], ["W", 0.3019, 0.9752, 0.0749], ["S", 0.9653, 0.6362, 0.0095], ["S", 0.9687, 0.643, 0.1411], ["W", 0.1369, 0.1407, 0.0725], ["S", 0.8, 0.8035, 0.0061], ["S", 0.8027, 0.8093, 0.1405], ["W", 0.3017, 0.4739, 0.0747], ["S", 0.9684, 0.141, 0.0056], ["S", 0.9664, 0.1369, 0.1354], ["W", 0.4693, 0.807, 0.0747], ["S", 0.1363, 0.4765, 0.0073], ["S", 0.1328, 0.4725, 0.1409], ["W", 0.4676, 0.3067, 0.0753], ["S", 0.1359, 0.9729, 0.0067], ["S", 0.1339, 0.975, 0.1406], ["W", 0.6347, 0.6398, 0.0751], ["S", 0.3038, 0.3091, 0.007], ["S", 0.2983, 0.3056, 0.1414], ["W", 0.7987, 0.9709, 0.0716], ["S", 0.4686, 0.6403, 0.008], ["S", 0.4682, 0.6409, 0.142], ["W", 0.6336, 0.1403, 0.0744], ["S", 0.3026, 0.8078, 0.0091], ["S", 0.3024, 0.8082, 0.1415], ["W", 0.7991, 0.4726, 0.076], ["S", 0.4674, 0.1408, 0.0079], ["S", 0.468, 0.1403, 0.1419], ["W", 0.9678, 0.8082, 0.0736], ["S", 0.6342, 0.4726, 0.0085], ["S", 0.6338, 0.4733, 0.143], ["W", 0.9682, 0.3085, 0.0728], ["S", 0.632, 0.9735, 0.0064], ["S", 0.6371, 0.9749, 0.14], ["O", 0.5619, 0.1501, 0.8556], ["La", 0.986, 0.8445, 0.5362], ["O", 0.7837, 0.5994, 0.5525], ["O", 0.1577, 0.1056, 0.7136], ["Sc", 0.9597, 0.3874, 0.2706], ["O", 0.1718, 0.9198, 0.6169], ["Sc", 0.9333, 0.5514, 0.7579], ["Sc", 0.621, 0.3466, 0.8264], ["O", 0.4234, 0.9858, 0.6926], ["O", 0.5612, 0.3548, 0.5024], ["Sc", 0.8339, 0.3161, 0.421], ["O", 0.1162, 0.7421, 0.9007], ["Sc", 0.3924, 0.5041, 0.6665], ["O", 0.9591, 0.1841, 0.6387], ["O", 0.8572, 0.4969, 0.4528], ["O", 0.8079, 0.7691, 0.3111], ["La", 0.0904, 0.3086, 0.5488], ["Sc", 0.6397, 0.8457, 0.7589], ["Sc", 0.7744, 0.6888, 0.8158], ["Sc", 0.2755, 0.6327, 0.7555], ["O", 0.3702, 0.7964, 0.6021], ["O", 0.1893, 0.1387, 0.2782], ["Sc", 0.4619, 0.5163, 0.7979], ["O", 0.4242, 0.8576, 0.486], ["Sc", 0.2911, 0.0641, 0.325], ["O", 0.2312, 0.0056, 0.4914], ["O", 0.1543, 0.6583, 0.4107], ["La", 0.7321, 0.9712, 0.4625], ["Sc", 0.1489, 0.4781, 0.3759], ["O", 0.0891, 0.9383, 0.3598], ["Sc", 0.1238, 0.2665, 0.6922], ["O", 0.951, 0.3348, 0.8948], ["O", 0.4712, 0.134, 0.2804], ["La", 0.9453, 0.7002, 0.3686], ["O", 0.815, 0.8366, 0.7531], ["O", 0.7833, 0.3446, 0.7618], ["O", 0.4907, 0.2245, 0.7493], ["O", 0.646, 0.2174, 0.3767], ["O", 0.911, 0.0686, 0.3934], ["O", 0.2857, 0.3212, 0.4883], ["La", 0.127, 0.628, 0.6249], ["O", 0.661, 0.5173, 0.767], ["O", 0.2445, 0.5586, 0.5377], ["O", 0.3753, 0.6026, 0.3887], ["Sc", 0.5674, 0.0394, 0.3225], ["O", 0.5876, 0.8918, 0.3791], ["La", 0.9459, 0.0114, 0.304], ["O", 0.9478, 0.0479, 0.5262], ["O", 0.8592, 0.7631, 0.4482], ["La", 0.4756, 0.1326, 0.4533], ["O", 0.6079, 0.7079, 0.8288], ["Sc", 0.1774, 0.7993, 0.8179], ["O", 0.4752, 0.0873, 0.5736], ["Sc", 0.7022, 0.5639, 0.4688], ["O", 0.3723, 0.2162, 0.3857], ["Sc", 0.4025, 0.4375, 0.4177], ["La", 0.5687, 0.6932, 0.319], ["O", 0.5669, 0.3968, 0.63], ["O", 0.2631, 0.9981, 0.8], ["O", 0.0276, 0.2437, 0.2506], ["O", 0.7211, 0.1776, 0.4855], ["O", 0.6927, 0.2211, 0.6565], ["Sc", 0.3009, 0.9052, 0.5461], ["O", 0.974, 0.7372, 0.7942], ["O", 0.3618, 0.8128, 0.7988], ["O", 0.9949, 0.2614, 0.7539], ["Sc", 0.4671, 0.025, 0.7767], ["O", 0.2085, 0.3275, 0.3705], ["Sc", 0.2961, 0.1956, 0.7884], ["O", 0.2785, 0.3222, 0.6127], ["La", 0.5988, 0.3611, 0.3089], ["O", 0.8529, 0.5103, 0.2684], ["O", 0.7896, 0.5165, 0.8659], ["O", 0.1289, 0.6878, 0.724], ["O", 0.4679, 0.6609, 0.7275], ["O", 0.8479, 0.5661, 0.6763], ["O", 0.1408, 0.1998, 0.8445], ["O", 0.9415, 0.4079, 0.3501], ["O", 0.4434, 0.348, 0.8418], ["O", 0.3781, 0.956, 0.37], ["O", 0.609, 0.5137, 0.3879], ["O", 0.4547, 0.4589, 0.2832], ["Sc", 0.4444, 0.4191, 0.5479], ["O", 0.6478, 0.9122, 0.5613], ["Sc", 0.4488, 0.7123, 0.544], ["Sc", 0.5407, 0.9794, 0.631], ["O", 0.9676, 0.4364, 0.5653], ["Sc", 0.2433, 0.344, 0.2846], ["O", 0.5226, 0.584, 0.4893], ["O", 0.3427, 0.3659, 0.7318], ["O", 0.1696, 0.4895, 0.2895], ["O", 0.761, 0.1752, 0.2755], ["O", 0.0345, 0.3722, 0.4531], ["O", 0.5294, 0.8658, 0.2686], ["Sc", 0.7951, 0.1713, 0.719], ["O", 0.0589, 0.541, 0.8207], ["Sc", 0.9612, 0.5301, 0.8941], ["La", 0.1267, 0.1186, 0.4341], ["La", 0.3549, 0.1401, 0.651], ["O", 0.6619, 0.0349, 0.7778], ["O", 0.6975, 0.9683, 0.6767], ["Sc", 0.8216, 0.987, 0.6087], ["Sc", 0.6618, 0.3689, 0.7017], ["O", 0.1103, 0.7253, 0.5358], ["O", 0.2751, 0.501, 0.8147], ["La", 0.7254, 0.3289, 0.5637], ["Sc", 0.0662, 0.5588, 0.4885], ["Sc", 0.3718, 0.7883, 0.4072], ["O", 0.2046, 0.4921, 0.6789], ["Sc", 0.0802, 0.3492, 0.8273], ["O", 0.5237, 0.6091, 0.6018], ["O", 0.863, 0.8325, 0.6251], ["La", 0.0166, 0.8681, 0.7059], ["Sc", 0.7185, 0.6196, 0.6251], ["H", 0.0146, 0.2046, 0.2125], ["H", 0.8525, 0.5608, 0.2347], ["H", 0.4863, 0.8536, 0.2317], ["H", 0.741, 0.1342, 0.2377], ["H", 0.9166, 0.2622, 0.9234], ["H", 0.1844, 0.2108, 0.8815], ["H", 0.6342, 0.1252, 0.8604], ["H", 0.1776, 0.7925, 0.9321]]}, "structure_after_r2scan": {"lattice_angstrom": [[10.97, 0.0, 0.0], [-5.485, 9.5, 0.0], [0.0, 0.0, 23.391]], "sites_fractional": [["W", 0.0747, 0.6657, 0.078], ["S", 0.7405, 0.3324, 0.0082], ["S", 0.7401, 0.3316, 0.1428], ["W", 0.242, 0.0006, 0.0778], ["S", 0.9092, 0.6655, 0.0098], ["S", 0.9064, 0.6657, 0.1436], ["W", 0.0754, 0.165, 0.0756], ["S", 0.7407, 0.8296, 0.0081], ["S", 0.7407, 0.8316, 0.143], ["W", 0.2417, 0.4984, 0.0764], ["S", 0.9069, 0.1634, 0.0089], ["S", 0.9032, 0.1618, 0.1399], ["W", 0.4091, 0.8316, 0.0776], ["S", 0.075, 0.5013, 0.0099], ["S", 0.0732, 0.4959, 0.1439], ["W", 0.4091, 0.3321, 0.0756], ["S", 0.0764, 0.9985, 0.0091], ["S", 0.0731, 0.9989, 0.144], ["W", 0.5745, 0.6641, 0.0759], ["S", 0.2419, 0.3326, 0.0086], ["S", 0.2434, 0.3317, 0.1428], ["W", 0.7382, 0.9954, 0.0747], ["S", 0.4077, 0.6654, 0.0094], ["S", 0.4085, 0.6633, 0.144], ["W", 0.5738, 0.1651, 0.0756], ["S", 0.2436, 0.8341, 0.0128], ["S", 0.2424, 0.8331, 0.1453], ["W", 0.7408, 0.4986, 0.0759], ["S", 0.4066, 0.1641, 0.0087], ["S", 0.4099, 0.1675, 0.144], ["W", 0.908, 0.8325, 0.076], ["S", 0.5751, 0.4985, 0.0082], ["S", 0.5749, 0.4981, 0.1432], ["W", 0.9067, 0.332, 0.0753], ["S", 0.5716, 0.9966, 0.0083], ["S", 0.5762, 0.0008, 0.1429], ["O", 0.5695, 0.1333, 0.8554], ["La", 0.0078, 0.8396, 0.538], ["O", 0.804, 0.5932, 0.5528], ["O", 0.1675, 0.0963, 0.7115], ["Sc", 0.9873, 0.39, 0.2708], ["O", 0.1865, 0.9046, 0.6168], ["Sc", 0.9477, 0.5342, 0.7525], ["Sc", 0.6233, 0.329, 0.8259], ["O", 0.4392, 0.9743, 0.6916], ["O", 0.5843, 0.3514, 0.501], ["Sc", 0.8599, 0.3091, 0.4215], ["O", 0.1062, 0.7231, 0.9004], ["Sc", 0.41, 0.4933, 0.6665], ["O", 0.9755, 0.1794, 0.6375], ["O", 0.8813, 0.4928, 0.4503], ["O", 0.8393, 0.7704, 0.3079], ["La", 0.1098, 0.3043, 0.5495], ["Sc", 0.6527, 0.8338, 0.7591], ["Sc", 0.7809, 0.6699, 0.814], ["Sc", 0.2897, 0.6204, 0.7544], ["O", 0.391, 0.7912, 0.6003], ["O", 0.2169, 0.1355, 0.2739], ["Sc", 0.4696, 0.5016, 0.7989], ["O", 0.45, 0.855, 0.4841], ["Sc", 0.3173, 0.0628, 0.3243], ["O", 0.2538, 0.0008, 0.4906], ["O", 0.179, 0.6527, 0.409], ["La", 0.7527, 0.9643, 0.4638], ["Sc", 0.1748, 0.4713, 0.3755], ["O", 0.1162, 0.9417, 0.3602], ["Sc", 0.1372, 0.261, 0.6919], ["O", 0.9522, 0.3214, 0.8955], ["O", 0.4962, 0.1291, 0.2784], ["La", 0.9727, 0.6997, 0.3706], ["O", 0.8266, 0.8219, 0.7533], ["O", 0.7885, 0.3325, 0.7632], ["O", 0.4948, 0.208, 0.7493], ["O", 0.6724, 0.2095, 0.376], ["O", 0.9317, 0.0676, 0.3946], ["O", 0.31, 0.3188, 0.4877], ["La", 0.1516, 0.6278, 0.6232], ["O", 0.6593, 0.4982, 0.7666], ["O", 0.2665, 0.5556, 0.5365], ["O", 0.4001, 0.5965, 0.3881], ["Sc", 0.594, 0.0365, 0.3213], ["O", 0.6111, 0.887, 0.378], ["La", 0.9723, 0.0113, 0.3068], ["O", 0.968, 0.0418, 0.5271], ["O", 0.8819, 0.7613, 0.4485], ["La", 0.5012, 0.1289, 0.4529], ["O", 0.6179, 0.6938, 0.8295], ["Sc", 0.1822, 0.7799, 0.817], ["O", 0.4935, 0.0809, 0.5728], ["Sc", 0.7268, 0.5601, 0.4688], ["O", 0.4056, 0.2191, 0.3835], ["Sc", 0.4277, 0.4321, 0.417], ["La", 0.6007, 0.6896, 0.3205], ["O", 0.58, 0.3894, 0.6296], ["O", 0.2613, 0.9767, 0.7952], ["O", 0.053, 0.2433, 0.2475], ["O", 0.745, 0.1739, 0.4865], ["O", 0.7047, 0.2122, 0.6574], ["Sc", 0.3244, 0.8978, 0.5426], ["O", 0.9774, 0.709, 0.793], ["O", 0.3691, 0.798, 0.8], ["O", 0.0059, 0.2554, 0.7535], ["Sc", 0.4713, 0.0074, 0.7752], ["O", 0.233, 0.3197, 0.3687], ["Sc", 0.3012, 0.1792, 0.7859], ["O", 0.2965, 0.3152, 0.6117], ["La", 0.6263, 0.3561, 0.3111], ["O", 0.8878, 0.5203, 0.2734], ["O", 0.7842, 0.4999, 0.8686], ["O", 0.145, 0.6782, 0.7237], ["O", 0.4819, 0.6495, 0.7281], ["O", 0.8563, 0.5522, 0.6766], ["O", 0.1536, 0.1924, 0.8452], ["O", 0.9682, 0.3944, 0.3501], ["O", 0.4452, 0.3292, 0.8426], ["O", 0.4028, 0.9515, 0.3672], ["O", 0.6371, 0.5159, 0.3865], ["O", 0.4805, 0.4557, 0.281], ["Sc", 0.466, 0.4137, 0.5473], ["O", 0.6674, 0.9054, 0.5624], ["Sc", 0.4709, 0.7054, 0.5435], ["Sc", 0.5607, 0.9741, 0.63], ["O", 0.9895, 0.4351, 0.5643], ["Sc", 0.2697, 0.3401, 0.2832], ["O", 0.547, 0.58, 0.489], ["O", 0.3529, 0.3542, 0.7317], ["O", 0.1973, 0.4866, 0.2878], ["O", 0.7843, 0.192, 0.2712], ["O", 0.061, 0.3675, 0.4528], ["O", 0.5818, 0.874, 0.2646], ["Sc", 0.8033, 0.1603, 0.7207], ["O", 0.0661, 0.5249, 0.8198], ["Sc", 0.9595, 0.5132, 0.8893], ["La", 0.1491, 0.1156, 0.436], ["La", 0.3663, 0.128, 0.6481], ["O", 0.6703, 0.0224, 0.7794], ["O", 0.7149, 0.9614, 0.678], ["Sc", 0.8412, 0.9808, 0.6099], ["Sc", 0.667, 0.3571, 0.7025], ["O", 0.1339, 0.7222, 0.5325], ["O", 0.2826, 0.488, 0.8149], ["La", 0.747, 0.3261, 0.5651], ["Sc", 0.0898, 0.5541, 0.4872], ["Sc", 0.396, 0.7835, 0.4054], ["O", 0.2221, 0.4845, 0.6775], ["Sc", 0.0878, 0.337, 0.8277], ["O", 0.5415, 0.6022, 0.6018], ["O", 0.8805, 0.8243, 0.6262], ["La", 0.0327, 0.8568, 0.7074], ["Sc", 0.7353, 0.6133, 0.6251], ["H", 0.0238, 0.1831, 0.2145], ["H", 0.8865, 0.586, 0.2463], ["H", 0.5291, 0.8577, 0.2297], ["H", 0.764, 0.1445, 0.2348], ["H", 0.8904, 0.2348, 0.915], ["H", 0.2232, 0.2299, 0.8755], ["H", 0.6414, 0.1068, 0.8521], ["H", 0.171, 0.7708, 0.9314]]}, "definitions": "The barrier for holes is the channel's valence edge less the insulator's, and that for electrons is the insulator's conduction edge less the channel's. By our own rule, the glass's valence edge passes over one filled level for every 20 anions, which in oxides usually puts it 0.2 to 0.7 eV under the highest, and with nitrogen can put it further. Its conduction edge passes over up to as many empty levels that are spread over fewer than ten atoms.", "run_times": ["r²SCAN and HSE06 on the channel in our DFT code, 2 runs (3 to 12 atoms): 22 to 28 s each on 16 vCPUs (AMD EPYC, Intel Xeon).", "melt, quench and vibrations of the glass with PET-MAD, 6 runs (100 atoms): 1,862 to 2,457 s each on 4 vCPUs (AMD EPYC).", "r²SCAN relaxation of the glass in our DFT code, 6 runs (100 atoms): 125 to 607 s each on 16 vCPUs (AMD EPYC, Intel Xeon).", "levels of the glass in our DFT code, once with HSE06 and twice with dielectric-dependent PBE0, 6 runs (100 atoms): 281 to 528 s each on 16 vCPUs (AMD EPYC).", "melt and quench of the film with PET-MAD, 16 runs (122 atoms): 1,379 to 2,052 s each on 4 vCPUs (AMD EPYC, Intel Xeon).", "relaxation of the sheet on the film with PET-MAD and D3, 16 runs (158 atoms): 393 to 631 s each on 4 vCPUs (AMD EPYC).", "r²SCAN+rVV10 relaxation of the stack in our DFT code, 16 runs (158 atoms): 63 to 123 s each on 16 vCPUs (AMD EPYC, Intel Xeon)."]}